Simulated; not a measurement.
{"formula": "SrRhPdGa2", "space_group": "P4/nmm", "property": "Bader charges", "method": {"name": "r²SCAN, with Bader's analysis of the density", "program": "our DFT code", "known_error": "In our tests on over 100 crystals, our DFT code's and VASP's mean charges of an element differed by 0.01 e in the median, and by about 0.3 e at most, in perchlorates, where our DFT code's match a calculation with all the electrons."}, "notes": ["Sites are numbered by element in the order of the structure's list, and are given only where an element's atoms differ by 0.05 e or more.", "A Bader charge is not an oxidation state: in a salt it's usually smaller, and in an alloy it also counts how the atoms share the space.", "Our own script averages the atoms' charges, and gives any maximum of the density on a bond between two like atoms of a non-metal or metalloid to those atoms.", "Electrons between the atoms, as in an electride, count as an atom's unless the density has a maximum there."], "values": {"mean_charges_e": {"Sr": 1.41, "Rh": -1.11, "Pd": -0.74, "Ga": 0.22}, "charges_of_unlike_sites_e": {"Ga1": 0.26, "Ga2": 0.19}, "mean_basin_volumes_Å3": {"Sr": 18.0, "Rh": 24.2, "Pd": 21.7, "Ga": 16.6}}, "structure": {"origin_choice": 2, "cell": {"a": 4.402, "c": 10.019}, "sites": [["Sr", "2c", 0.25, 0.25, 0.2482], ["Rh", "2c", 0.25, 0.25, 0.6224], ["Pd", "2a", 0.75, 0.25, 0], ["Ga", "2b", 0.75, 0.25, 0.5], ["Ga", "2c", 0.25, 0.25, 0.8721]], "relaxed_in": "r²SCAN", "starting_structure": "a calculated one from the Open Quantum Materials Database"}, "ground_state": {"method": "r²SCAN", "program": "our DFT code", "energy_above_hull_meV_per_atom": 35, "magnetic_order": "none"}, "run_times": {"this_property": ["Our DFT code, r²SCAN single point with Bader charges (10 atoms, 486 k-points): 23 s on 4 vCPUs (AMD EPYC)."]}}